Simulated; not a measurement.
{"formula": "Li3GdSb2", "space_group": "P-3m1", "property": "magnetic ordering temperature, exchange couplings and magnons", "method": {"name": "r²SCAN fit to collinear orders' energies, with a classical Monte Carlo", "program": "The DFT code and UppASD 6.0.2", "known_error": "Our tests had too few crystals with such spins to give its error."}, "notes": ["These values belong to the calculated collinear order, which may well not be the real one, and another order would have others.", "The couplings are from the energies of collinear orders, with the relaxed crystal held. 16 runs were made, in cells of up to 24 atoms. The k-meshes have 32 to 98 points.", "The Curie–Weiss temperature is much rougher than an ordering temperature, and can have the wrong sign where couplings compete.", "With the same couplings, quantum spins S would have mean-field and Curie–Weiss temperatures (S + 1)/S times as large as these classical ones.", "The model leaves out the spins' dipolar energy, which matters where they order at a few kelvin.", "The values leave out spin–orbit coupling.", "The remaining notes are on the crystal's structure and ground state.", "With spin–orbit coupling a gap in r²SCAN is usually too narrow, so it needn't be nearer the real one than the gap without.", "r²SCAN can choose the wrong magnetic order, or give one to a crystal that really has none."], "caution": "Some of these results are doubtful; see the notes after them.", "values": {"neel_temperature_K": null}, "structure": {"cell": {"a": 4.551, "c": 7.237}, "sites": [["Li", "1a", 0, 0, 0], ["Li", "2d", "1/3", "2/3", 0.1466], ["Gd", "1b", 0, 0, 0.5], ["Sb", "2d", "1/3", "2/3", 0.7503]], "relaxed_in": "r²SCAN", "starting_structure": "a calculated one, made by putting other elements into a structure from the Materials Project or the Crystallography Open Database and relaxing it with the learned potential PET-OMat"}, "ground_state": {"method": "r²SCAN", "program": "dft", "energy_above_hull_meV_per_atom": 0, "magnetic_order": "antiferromagnetic"}, "notes_on_the_results": {"notes": ["The fit is too poor for any of the figures below to be given as a value. Such a misfit comes from couplings of more than two spins, from orbitals that are filled differently in different orders, or from longer couplings than could be fitted.", "They are fitted to E = −Σ J e·e over pairs of unit vectors, so a positive J favours parallel spins. There are 5 couplings, out to 9.1 Å, which take in those of longer bonds. The fit misses the energies by 0.18 meV per spin, where those energies span 2.1 meV per spin. The spins are Gd 7.0 μB, by the orders' net moments.", "The chief couplings in meV, each with the first atom's number of such neighbours and how their spins lie: Gd–Gd −0.26 (6 at 4.55 Å, 67% opposed), +0.45 (2 at 7.24 Å, parallel), +0.19 (6 at 7.88 Å, 67% opposed), −0.14 (12 at 8.55 Å, 67% opposed), +0.15 (6 at 9.10 Å, parallel).", "All of one atom's couplings add up to: Gd +2.51 meV. In such a sum each counts as positive where it favours this order. In the model, parallel spins lie 1.4 meV per spin above this order, with the structure held.", "Cooled in UppASD, the model ends in a spiral or canted state, 0.34 meV per spin below this order. That gain is 21.5% of the cooled state's energy. In that state the Gd–Gd pairs at 7.88 Å that are opposed in this order have a mean cosine of +1.00, and the Gd–Gd pairs at 9.10 Å that are parallel in this order have a mean cosine of −0.50. The gain is under twice what the fit misses its own energies by, so it doesn't show which state is really lower.", "In a classical Monte Carlo (UppASD) the cooled state orders at 8.7 K, against 12 K in mean field. That state isn't the collinear order that was calculated. The Curie–Weiss temperature is −1.3 K for these classical spins.", "The remaining notes are on the crystal's structure and ground state.", "In r²SCAN, a gap as narrow as this crystal's is often half the real one, or less."]}, "run_times": {"this_property": ["r²SCAN single point, 6 runs (12 atoms, spin-polarised): from 17 s (98 k-points) to 40 s (72 k-points) on 4 vCPUs (Intel Xeon), summing to 2.6 min.", "r²SCAN single point, 10 runs (24 atoms, spin-polarised): from 9 s (49 k-points) to 23 s (32 k-points) on 16 vCPUs, summing to 2.5 min.", "UppASD, classical Heisenberg Monte Carlo temperature scan with the model's ground state (2 spins and 32 couplings per cell, supercells of some thousands of spins): 31 s on 16 vCPUs (AMD EPYC).", "Together these used 59 vCPU-minutes."]}}